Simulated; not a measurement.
{"formula": "MnCu3", "space_group": "I4/mmm", "property": "plasma frequency and Fermi velocity", "method": {"name": "r²SCAN", "program": "The DFT code and BoltzTraP2 26.3.1", "known_error": "In our tests on 28 metals, its plasma frequencies missed the measured ones by 13% in the median and were mostly too high, most of all in the magnets Fe and FeSn, at 1.7 and 2.6 times the measured."}, "notes": ["BoltzTraP2 interpolated the bands from 670 irreducible k-points. The sums over the Fermi surface are at 300 K, without spin–orbit coupling. The plasma frequency is Drude's, unscreened. All electrons are taken to have one mean free path λ, which isn't calculated. Correlations that make electrons heavier are left out.", "These are the figures of the magnetic order that is given, and can change much with that order.", "The remaining notes are on the crystal's structure and ground state.", "r²SCAN can give a metal moments that are too large, or that the real one lacks, and can choose the wrong order."], "values": {"plasma_frequency_eV": 4.56, "rms_fermi_velocity_1e5_m_per_s": 6.12, "resistivity_times_mean_free_path_1e-16_ohm_m2": 15.2, "lowest_plasma_frequency_eV": 2.74, "highest_plasma_frequency_eV": 5.23, "resistivity_times_mean_free_path_along_best_axis_1e-16_ohm_m2": 11.5, "resistivity_times_mean_free_path_along_worst_axis_1e-16_ohm_m2": 41.3}, "structure": {"cell": {"a": 3.67, "c": 14.676}, "sites": [["Mn", "4e", 0, 0, 0.1256], ["Cu", "4c", 0, 0.5, 0], ["Cu", "4d", 0, 0.5, 0.25], ["Cu", "4e", 0, 0, 0.3758]], "relaxed_in": "r²SCAN", "starting_structure": "a calculated one from the Alexandria database"}, "ground_state": {"method": "r²SCAN", "program": "dft", "energy_above_hull_meV_per_atom": 25, "magnetic_order": "antiferromagnetic"}, "notes_on_the_results": {"notes": ["The plasma frequency is 5.23 eV in the ab plane and 2.74 along c, with a root mean square of 4.56. On their own k-mesh, these sums have 0.26 states per eV and atom at the Fermi level.", "The resistivity times λ is 11.5 × 10⁻¹⁶ Ω m² in the ab plane and 41.3 along c, with a harmonic mean of 15.2."]}, "run_times": {"this_property": ["r²SCAN single point with band energies, 13 runs (16 atoms, 484 k-points, spin-polarised): from 33 s (bands at 56 k-points) to 74 s (bands at 160 k-points) on 16 vCPUs (AMD EPYC), summing to 10 min.", "BoltzTraP2, band interpolation and Boltzmann transport, 4 runs (16 atoms, 20 bands): from 13 s (275 irreducible k-points) to 18 s (56 irreducible k-points) on 4 vCPUs (Intel Xeon), summing to 62 s.", "Together these used 2.7 vCPU-hours."]}}